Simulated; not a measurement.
{"formula": "FeRh4Zn2In", "space_group": "P4/mmm", "property": "optical response and colour of a metal", "method": {"name": "r²SCAN", "program": "dft", "known_error": "In our tests on 21 metals, its reflectance near 633 nm missed the measured one by 4 percentage points in the median, but by 19 to 28 in copper, TiN and AuAl₂, and in an earlier test by 38 in VN."}, "notes": ["The spectrum is that of independent particles, without local fields or spin–orbit coupling. The free electrons' damping isn't calculated, but taken as 0.1 eV. The transitions between bands are smeared by 0.1 eV, and their lifetimes, which would smooth peaks and dips, are left out.", "A reflectance is a flat surface's at normal incidence, and the colour is that of its mirror reflection in daylight. They and ε are means over polarisations. The film is free-standing and has that mean ε, and the sunlight is AM1.5G. The sphere is far smaller than the wavelength, and a value for a range is a mean over photon energy.", "These are the figures of the magnetic order that is given, and can change much with that order. The plasma energy and colour can be far off if the moments are false.", "The lowest plasmon is taken as the first energy at which ε₁ rises through zero with an ε₂ under 2, or under 5 if that zero is sharp. The strongest peak of energy loss can lie far higher. Over 8 eV ε₁ often grazes zero, so the plasmon can be many eV wide, and another zero could have counted. Its energy hasn't been tested against measurement.", "The remaining notes are on the crystal's structure and ground state.", "r²SCAN puts the magnetic metals Cr, Fe and Co too low in energy beside many of their compounds, so one that has been made can seem unstable, most of all where that element is among its competing phases.", "r²SCAN can give a metal moments that are too large, or that the real one lacks, and can choose the wrong order."], "structure": {"cell": {"a": 4.286, "c": 6.14}, "sites": [["Fe", "1a", 0, 0, 0], ["Rh", "4i", 0, 0.5, 0.2383], ["Zn", "1b", 0, 0, 0.5], ["Zn", "1c", 0.5, 0.5, 0], ["In", "1d", 0.5, 0.5, 0.5]], "relaxed_in": "r²SCAN", "starting_structure": "a calculated one from the Open Quantum Materials Database"}, "values": {"unscreened_plasma_energy_of_free_electrons_eV": 4.78, "least_unscreened_plasma_energy_over_polarisations_eV": 4.64, "polarisation_of_plasmon_and_onset": "none, as they are those of the mean ε", "lowest_plasmon_eV": 13.31, "interband_onset_eV": null, "reflectance_percent": {"450 nm": 58, "550 nm": 57, "633 nm": 56, "650 nm": 56}, "permittivity_at_633_nm": {"ε1": 1.7, "ε2": 25}, "interband_ε2": {"0.5 eV": 29, "0.75 eV": 24, "1 eV": 25, "1.25 eV": 27, "1.5 eV": 25, "2 eV": 24, "3 eV": 14, "5 eV": 6.1}, "colour_CIELAB": {"L*": 80, "a*": 0, "b*": -1, "C*": 1}, "sunlight_absorbed_by_an_opaque_piece_percent": 42, "daylight_through_a_10_nm_film_percent": 19, "width_of_hyperbolic_range_eV": 0.0, "absorption_of_a_small_sphere_in_water_um2_per_um3": {"400 to 700 nm": 13, "700 to 1350 nm": 5.0}, "mean_interband_ε2_from_800_to_2500_nm": 26}, "ground_state": {"method": "r²SCAN", "program": "dft", "energy_above_hull_meV_per_atom": 25, "magnetic_order": "ferromagnetic"}, "notes_on_the_results": {"notes": ["The free electrons' plasma energy is 4.78 eV (4.9 across c and 4.6 along c). The mean ε₁ first rises through zero at 0.98 eV, but with an ε₂ of 28 that is too damped to count as a plasmon. The lowest zero that is sharp, or has little loss, is the plasmon at 13.31 eV.", "The mean ε₂ of the transitions between bands is already over 1 at 0.3 eV, the lowest energy that is looked at, so no onset is given. A clear window, in which it stays under 1 just above the plasmon, is looked for only where the plasmon lies under 5 eV.", "The absorption of a small sphere of it in water has no strong, clear peak between 0.5 and 5 eV, but rises to 67 μm² per μm³ by 5 eV. The sphere's plasmon needs ε₁ near −3.5 and a small ε₂.", "From 5.78 eV to 6.22 eV, ε₁ is negative for one polarisation and positive for another, and that is the widest of several such stretches. But to count as hyperbolic it has to be larger in size than ε₂ in both, and no such range is 0.05 eV wide. Within that stretch it comes nearest at 5.91 eV, where ε is 0.43 + 5.7i across c and −0.49 + 6.5i along c."]}, "run_times": {"this_property": ["r²SCAN single point with independent-particle optics (8 atoms, 768 k-points, 384-point k-mesh for the optics, 125 bands, k·p interpolation between the k-points, spin-polarised): 2.5 min on 4 vCPUs (AMD EPYC)."]}}